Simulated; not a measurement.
{"formula": "CaPd3In2", "space_group": "P6_3/mmc", "property": "electric field gradients and quadrupole couplings", "method": {"name": "r²SCAN", "program": "our DFT code", "known_error": "In our tests on 74 crystals, 83 quadrupole couplings of various elements lay typically 10% from the measured ones, and within 25% four times in five, though small ones can be far off."}, "notes": ["The gradients are for atoms at rest. Vzz is the tensor's principal value of largest size. A coupling is the size of eQVzz/h, for the isotope's tabulated quadrupole moment Q (Stone, IAEA, INDC(NDS)-0833, 2021). A site's number counts its element's sites in the structure's order.", "Spin–orbit coupling is left out, which can move the gradients at and beside In. In our tests it moved some heavy elements' by next to nothing, and Bi's in Bi₂Se₃ by over half."], "caution": "Some of these results are doubtful; see the notes after them.", "values": {"sites": {"Ca": {"Vzz_1e21_V_per_m2": -1.02, "asymmetry": 0.0, "isotope": "43Ca", "quadrupole_coupling_size_MHz": 1.0, "highest_NQR_line_MHz": 0.215}, "Pd1": {"Vzz_1e21_V_per_m2": 1.98, "asymmetry": 0.0, "isotope": "105Pd", "quadrupole_coupling_size_MHz": 31.6, "highest_NQR_line_MHz": 9.47}, "Pd2": {"Vzz_1e21_V_per_m2": -1.46, "asymmetry": 0.0, "isotope": "105Pd", "quadrupole_coupling_size_MHz": 23.3, "highest_NQR_line_MHz": 6.98}, "In": {"Vzz_1e21_V_per_m2": 9.41, "asymmetry": 0.0, "Vzz_axis": "along c (towards a neighbouring Pd)", "isotope": "115In", "quadrupole_coupling_size_MHz": 176, "highest_NQR_line_MHz": 29.3}}}, "structure": {"cell": {"a": 4.595, "c": 12.707}, "sites": [["Ca", "2b", 0, 0, 0.25], ["Pd", "2a", 0, 0, 0], ["Pd", "4f", "1/3", "2/3", 0.1308], ["In", "4f", "1/3", "2/3", 0.5846]], "relaxed_in": "r²SCAN", "starting_structure": "a calculated one from the Open Quantum Materials Database"}, "ground_state": {"method": "r²SCAN", "program": "our DFT code", "energy_above_hull_meV_per_atom": 15, "magnetic_order": "none"}, "notes_on_the_results": {"notes": ["By Löwdin's projections, In's p orbital along the axis of Vzz holds 0.65 electrons, and the two across it 0.76 each on average. These counts move charge from anions to cations, so they compare only between sites with like neighbours, and to about 0.03 electron. In our tests an imbalance of under 0.2 electron followed the gradient poorly.", "The gradient at Pd1 and Pd2 is what is left of large parts that cancel. In our repeats of gradients over 0.3 × 10²¹ V/m² that passed our other checks, our DFT code's and VASP's sizes differed by over a quarter at 3 of 36 sites of Pd and 12 of 55 of Pt.", "At Ca, Pd1 and Pd2, a coarser mesh of k-points may change the gradient by up to a quarter, or by 0.04 × 10²¹ V/m² where it is small.", "The remaining notes are on the crystal's structure and ground state.", "The crystal lies 15 meV per atom above another structure of this formula, one from our own calculations in space group P6mm."]}, "run_times": {"this_property": ["Our DFT code, r²SCAN single point with electric field gradients (12 atoms, 980 k-points): 11 s on 16 vCPUs (AMD EPYC).", "Our DFT code, r²SCAN single point with electric field gradients (12 atoms, 484 k-points): 19 s on 4 vCPUs (AMD EPYC).", "Our DFT code, r²SCAN single point (12 atoms, 484 k-points): 29 s on 4 vCPUs (AMD EPYC).", "Together these used 6.1 vCPU-minutes."]}}